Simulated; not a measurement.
{"title": "Selective deposition: Ru(EtCp)₂ [bis(ethylcyclopentadienyl)ruthenium] on a layer of the inhibitor FC₆H₄NH₂ [4-fluoroaniline] on bare Ru(0001)", "layer": {"each_molecule_binds_by": "FC₆H₄NH₂ → C₆H₅NF* + ½ H₂", "molecules_in_the_full_cell": 4, "molecules_per_nm2": 2.5, "note": "The layer is taken as given here, whether or not it would form and last at a process's temperature."}, "notation": "A star marks what is bound to the surface, and an inhibitor's group is written as its formula in square brackets.", "series": [{"series": "Selective deposition: Ru(EtCp)₂ [bis(ethylcyclopentadienyl)ruthenium] on a layer of FC₆H₄NH₂ [4-fluoroaniline] on each surface", "what_changes": "the surface"}, {"series": "Selective deposition: each precursor on a layer of FC₆H₄NH₂ [4-fluoroaniline] on bare Ru(0001)", "what_changes": "the precursor"}, {"series": "Selective deposition: Ru(EtCp)₂ [bis(ethylcyclopentadienyl)ruthenium] on a layer of each inhibitor on bare Ru(0001)", "what_changes": "the inhibitor"}], "method": {"slab": "The slab was cut from the bulk crystal, with 4 atomic layers. The lowest 2 are held at the bulk's places. Its pattern was then repeated in a wider cell. Learned potentials proposed the layer's packing. For this record DFT relaxed all but the 50 held atoms of the slab's 152 (Ru₁₀₀C₂₄H₂₀N₄F₄), in a periodic cell of 13.49 by 13.49 Å at 120° (1.57 nm²) that is 30 Å high. Those atoms and that height are the full layer's.", "dft": "Plane-wave PAW DFT, with a cutoff of 570 eV (around which the plane waves fade out), a 2×2 mesh of k-points shifted from Γ by 0.5 and 0.5 of a step, Gaussian smearing of 0.2 eV and a dipole correction. Each gas is one molecule in a box, at the same cutoff. Structures were converged on r²SCAN+rVV10's own forces, to 0.05 eV/Å, or at worst 0.1, unless a doubt says otherwise, by our optimiser, in which a learned potential only chooses the next point. Each energy is then a single point with a search for lower electronic states, magnetic ones included. The values in optB88-vdW and rev-vdW-DF2 are such single points on r²SCAN+rVV10's structures, and not those methods' own minima or saddles.", "search": "The structures were proposed by the potential PET-MAD (PET-MAD-S 1.6, learned from r²SCAN without spin), with D3(BJ) added. For binding, the whole precursor was dropped on the layer from up to 30 starts, and the lowest were briefly annealed with the layer. A reaction's own start counts as bound too, unless the potential's way in to it has a hump that would hinder it. A lower start behind such a hump is noted, or listed as a reaction if it binds by over 1.8 eV. Each search's energies count from the lowest, in DFT, of a few forms of the layer alone, among them any lower one that it had itself made. These reactions were searched, unless a note says otherwise: the sort that is fastest on the clean face and up to two others, at the roomiest places that the layer leaves, and the likeliest of a few sorts of attack on the inhibitor. For each, the precursor was lowered into the layer from up to 30 starts, held with its bonds half made, and annealed. The lowest structures were climbed to saddles, or scanned along those bonds. Where the top was low, the precursor was also drawn back out by stages, to look for a higher point on its way in. DFT then converged the best path's top and its products, but didn't follow the path between them. A saddle has a negative curvature in DFT along the reacting bonds, and may have soft unstable motions besides. Where none was reached, the top is a structure that springs held, without the springs' energy, which can lie above or below the true saddle. Where the way in has a top too, the values are for the one whose free energy at 500 K is estimated to be higher, and each rate takes whichever is higher by its own method and temperature. A second learned potential also annealed some of the best structures, and its structure is used where DFT found that clearly lower. A lower pose or path, or another reaction altogether, may exist.", "states": "All of these are r²SCAN+rVV10's, unless a key names another method. An atom's number is its place in the cell, and a bonded neighbour is any atom within about 1.3 times the sum of the covalent radii, which at a saddle can be a mere contact. Energies count from the surface before the step, with any arriving gas far away. Atoms' moments are Hirshfeld's. The dipole is the whole cell's, and is positive where its positive end is on top. The room above a site is the mean distance to the inhibitors' nearest heavy atom from points 1.5, 3 and 4.5 Å above it, each counted up to 6 Å. Positions are those of the precursor and the atoms that hold it, with the vacuum along +z.", "rates": "Rates are by transition-state theory, from each named method's energies on r²SCAN+rVV10's structures, with a value for each temperature. The spread is the range of the methods' logarithms. rev-vdW-DF2 and optB88-vdW are close kin, so their agreement shows little. Gases are ideal, with their translation, rigid rotation, symmetry number and spin. Estimated vibrations come from a rule of ours, which turns a gas's rigid motions into soft vibrations and is fitted to calculated ones, so their prefactors are only typical ones. On 919 calculated states, most of them outside that fit, it misses the free energy's thermal part by 12% on average (about 13-fold in a rate at 280 °C), and by far more with bulky ligands, so it's shifted to match a like calculated state where there is one. For a bulky precursor that is bonded or reacting on an insulator's layer, that shift instead comes from fits of ours to how tightly its structure is held, made on about 4,000 calculated states. With each face left out in turn, they miss those states' thermal part by 5% on average (about threefold in a rate at 250 °C). They're less sure in the most crowded states, and at a top that is no saddle. On a conductor's layer the same fits are used, and are less sure, since they were made on insulators. They're corrected there by half of their mean miss on the clean face, for that precursor or else for others. Every site is taken to cover 0.2 nm², to match the calculated one, to ignore its neighbours and to trap each molecule that strikes it while it's empty. Desorption follows from that by detailed balance. “At once” marks a constant over kT/h, about 10¹³ s⁻¹, where this theory fails and no spread is given. A reaction's rate is how fast an unreacted site is converted for good, if that were its only reaction. A product can fall back until its by-product leaves, or until a further step uses it up, which is assumed to take a second. Only the time that a site spends unreacted is counted, so a rate can exceed that step's. An H atom that splits off an arriving molecule on a metal is assumed not to return. The rate includes the wait for a molecule, so it can't exceed the collisions, and methods that all reach that limit may still differ on the barrier. Tunnelling, other conformers and a weakly bound molecule's free gliding are left out, so the spread isn't the whole error. These are single steps on an ideal face, and not rates of growth."}, "known_errors": ["This method's transition states missed our check against measurements: r²SCAN+rVV10 put 18 of 19, mostly of small molecules on silicon and metals, lower against the gas than experiments do, and was off by 0.38 eV on average (76% of their mean size, or 3.7 decades in a rate at 250 °C), and rev-vdW-DF2 by 0.30 eV (59%). A second check judged r²SCAN+rVV10's mean errors by pass marks that we fixed beforehand. Its measurements are mostly of small molecules, and its desorptions mostly of weakly bound ones, near 200 K. The 55 free-energy barriers to desorption from metals were 22% off, mostly too high, which passes, but is no better than guessing one value for all (rev-vdW-DF2 was 30% off, mostly too low, and misses). Without Au and Ag r²SCAN+rVV10's error is 32%, which would miss. The 31 on bare oxides and graphite were 18% off, which passes (rev-vdW-DF2 was 29% off, and misses). The 20 prefactors of desorption were 1.5 decades off, mostly too high, which only just passes, but is no better than guessing one value for all. The 16 free-energy barriers to a first reaction on metals were 26% off, mostly too low, which misses (rev-vdW-DF2 was 26% off, mostly too low, and misses). The 14 free-energy barriers to a layer's decomposition on metals were 51% off, mostly too high, which misses, and is no better than guessing one value for all (rev-vdW-DF2 was 50% off, and misses). The worst was four times too high, in a perfect layer that left its fragments no free site, and 3 more layers gave no value. The 10 chances that a precursor reacts at a collision were 4.2 decades off, too high in 8, which misses, and is no better than guessing one value for all (rev-vdW-DF2 was 4.0 decades off, too high in 8, and misses). About half of those references are our estimates from the dose that saturates a face, whereas the calculation is for its best site. The 12 chances that H₂ or CH₄ reacts at a collision with a metal were 1.6 decades off, too high in 12, which passes (rev-vdW-DF2 was 1.0 decades off, too high in 10, and passes). The 43 full layers' densities were 27% off, which misses. On metals the outcome was right for 42 of 43 molecules that react on heating, and 18 of 27 that leave whole, which misses. Another 5 of its slowest cases hadn't ended. No rate was checked for a precursor of Mo, Ru or Hf, on a native oxide, or for any precursor on a layer.", "The layer is one packing in a small periodic cell, on an ideal slab, and a missing molecule repeats in every cell. A real layer has a range of gaps, and boundaries and dirt, and can spread aside to make room. A co-reactant can also change it, as by hydrolysing a silane's remaining ligands. So these numbers don't say whether a real film grows. No barrier in a layer has been checked against a measurement.", "Forty cases on layers were searched again, from another seed and with twice the effort. In r²SCAN+rVV10, 76 bound states moved by 0.06 eV on average (5% of the binding), and three were lower by 0.2 to 0.9 eV. 126 reactions' tops moved by 0.15 eV (13% of their mean distance from the gas's level): 12 were lower by 0.2 to 1.3 eV, and 14 higher by 0.2 to 1.0. So the fastest rate at 250 °C moved over a hundredfold on 17 of 75 faces. Both searches share their potentials and their rules for sites, and can miss the same path.", "Outside the rates, energies are electronic ones, extrapolated to no smearing, with no zero-point, thermal or entropy terms and no spin–orbit coupling. They hold for this slab and coverage, and the slab's size wasn't varied for this case.", "These are calculated steps on ideal slabs, and no forecast of whether or where a film grows, even where the methods agree. A rule that we built on such steps called 22 of 50 published cases of selective deposition rightly (44%), where always saying “no selectivity” gets 25."], "on_the_full_layer": {"the_layer_alone": {"room_above_the_roomiest_site_Å": 3.1, "work_function_eV": 4.18, "dipole_e_Å": 0.82}, "binding": {"value": {"quantity": "adsorption energy of the whole precursor, which is negative where it binds", "eV": {"r²SCAN+rVV10": -0.89, "optB88-vdW": -1.01, "rev-vdW-DF2": -0.75}, "agreement": "The slab's 3 methods with dispersion agree on the sign, and span 0.26 eV, or 29% of r²SCAN+rVV10's value."}, "held_by": "no bond or hydrogen bond, going by distances", "shortest_distances_Å": {"its H to an inhibitor's F": 2.36}, "height_of_its_Ru_above_the_undisturbed_layer's_highest_heavy_atom_Å": 0.3, "bader_charge_of_the_bound_molecule_e": 0.02}, "reactions": [{"sort": "scission of one of its C–H bonds", "equation": "Ru(EtCp)₂ → C₁₄H₁₇Ru* + H*, by C–H scission", "outcome": "DFT converged a saddle, which in the learned potential leads from the whole precursor to the products. On the way in between the inhibitors, the potential found no hump that lay above both its own top of the reaction and a level 1.1 eV under the gas.", "values": [{"quantity": "energy of the saddle, from the layer and the gas apart", "eV": {"r²SCAN+rVV10": 0.48, "optB88-vdW": 0.47, "rev-vdW-DF2": 0.69}, "agreement": "The slab's 3 methods with dispersion agree on the sign, and span 0.22 eV, or 46% of r²SCAN+rVV10's value."}, {"quantity": "barrier, from the bound precursor to the saddle", "eV": {"r²SCAN+rVV10": 1.37, "optB88-vdW": 1.48, "rev-vdW-DF2": 1.44}, "agreement": "The slab's 3 methods with dispersion span 0.11 eV, or 8% of r²SCAN+rVV10's value."}, {"quantity": "that top less the same reaction's on the clean face, each from its own reactants apart, in its own cell and at its own best site, which needn't be the same one", "eV": {"r²SCAN+rVV10": 3.43, "optB88-vdW": 2.87, "rev-vdW-DF2": 3.2}, "agreement": "The slab's 3 methods with dispersion agree on the sign, and span 0.56 eV, or 16% of r²SCAN+rVV10's value."}, {"quantity": "reaction energy with all the products on the surface, from the layer and the gas apart", "eV": {"r²SCAN+rVV10": -0.46, "optB88-vdW": -0.28, "rev-vdW-DF2": -0.14}, "agreement": "The slab's 3 methods with dispersion agree on the sign, and span 0.32 eV, or 70% of r²SCAN+rVV10's value."}], "states": [{"state": "the reaction's top", "energy_eV": 0.48, "lengths_Å": {"C157–H164": 1.61, "H164–Ru80": 2.46, "C157–Ru76": 2.27}, "height_of_its_Ru_above_the_undisturbed_layer's_highest_heavy_atom_Å": -0.2, "bonded_neighbours_Å": {"Ru76": "H164 1.70, C157 2.27, 9 Ru at 2.63 to 2.72", "Ru80": "9 Ru at 2.55 to 2.75", "C157": "H165 1.07, H166 1.08, C156 1.52, Ru76 2.27", "H164": "Ru76 1.70, Ru96 1.92"}, "bader_charges_e": {"Ru76": 0.12, "Ru80": 0.04, "C157": -0.18, "H164": -0.07}, "work_function_eV": 4.09, "dipole_e_Å": 0.89}, {"state": "the products on the surface", "energy_eV": -0.46, "lengths_Å": {"C157–H164": 4.44, "H164–Ru80": 5.65, "C157–Ru76": 2.37}, "height_of_its_Ru_above_the_undisturbed_layer's_highest_heavy_atom_Å": -0.3, "bonded_neighbours_Å": {"Ru76": "H165 1.95, C157 2.37, 9 Ru at 2.56 to 2.74", "Ru80": "C157 2.22, 9 Ru at 2.56 to 2.82", "C157": "H166 1.09, H165 1.15, C156 1.54, Ru80 2.22, Ru76 2.37", "H164": "Ru77 1.84, Ru98 1.88, Ru97 1.96"}, "bader_charges_e": {"Ru76": 0.09, "Ru80": 0.14, "C157": -0.28, "H164": -0.28}, "work_function_eV": 4.01, "dipole_e_Å": 0.96}], "positions_Å": {"the reaction's top": "Ru76 12.15 0.76 12.41; Ru80 14.81 0.79 12.29; Ru96 13.48 -1.61 12.39; Ru153 13.87 2.01 18.60; C154 11.99 1.40 17.65; C155 13.07 0.66 17.05; C156 13.43 0.58 15.60; C157 12.24 0.74 14.67; C158 13.69 -0.10 18.09; C159 13.01 0.15 19.32; C160 11.95 1.07 19.04; H161 11.33 2.07 17.14; H162 14.15 1.37 15.34; H163 13.94 -0.38 15.44; H164 12.96 -0.19 13.57; H165 11.96 1.78 14.67; H166 11.40 0.15 15.01; H167 14.52 -0.77 17.94; H168 13.23 -0.30 20.27; H169 11.25 1.46 19.77; C170 15.57 2.65 19.80; C171 15.92 2.74 18.41; C172 17.04 2.03 17.72; C173 18.26 2.93 17.51; C174 15.03 3.68 17.82; C175 14.13 4.16 18.82; C176 14.46 3.52 20.05; H177 16.05 2.02 20.53; H178 17.32 1.15 18.30; H179 16.69 1.67 16.75; H180 18.66 3.28 18.46; H181 17.98 3.81 16.92; H182 19.05 2.40 16.98; H183 15.05 3.99 16.78; H184 13.34 4.88 18.67; H185 13.97 3.67 20.99"}}, {"sort": "an attack at the inhibitor's own N–H", "equation": "[C₆H₄FN]H* + Ru(EtCp)₂ → [C₆H₄FN]Ru(EtCp)* + EtCpH"}], "not_searched": ["The clean face's reaction Ru(EtCp)₂ → Ru(EtCp)* + EtCp* wasn't searched here."], "rates": {"celsius": [150, 250, 350], "gas_pressure_Pa": 10, "log10_collisions_with_a_site_per_second": [4.2, 4.1, 4.1], "the_whole_molecule": {"vibrations": "estimated", "entropy_of_adsorption_J_per_mol_K_at_250_C_and_1_bar": -198, "desorption": {"log10_prefactor_per_second_at_250_C": 18.2, "arrhenius_activation_energy_eV_at_250_C": {"r²SCAN+rVV10": 0.77, "rev-vdW-DF2": 0.64, "optB88-vdW": 0.89}, "log10_rate_constant_per_second": {"r²SCAN+rVV10": [9.0, 10.8, 12.0], "rev-vdW-DF2": [10.6, 12.1, 13.1], "optB88-vdW": [7.6, 9.6, 11.0], "spread": [3.0, 2.5, 2.1]}}, "log10_share_of_sites_taken_if_it_did_not_react": {"r²SCAN+rVV10": [-4.8, -6.7, -7.9], "rev-vdW-DF2": [-6.5, -8.0, -9.0], "optB88-vdW": [-3.4, -5.5, -6.9], "spread": [3.1, 2.5, 2.1]}}, "reactions": [{"equation": "Ru(EtCp)₂ → C₁₄H₁₇Ru* + H*, by C–H scission", "note": "By r²SCAN+rVV10 at 150 °C its H could return within a second, so its rate holds only if that H is carried off.", "vibrations": "estimated", "over_its_transition_state_from_the_bound_molecule": {"log10_prefactor_per_second_at_250_C": 12.6, "arrhenius_activation_energy_eV_at_250_C": {"r²SCAN+rVV10": 1.16, "rev-vdW-DF2": 1.23, "optB88-vdW": 1.27}, "log10_rate_constant_per_second": {"r²SCAN+rVV10": [-1.2, 1.4, 3.2], "rev-vdW-DF2": [-2.0, 0.7, 2.7], "optB88-vdW": [-2.5, 0.4, 2.3], "spread": [1.3, 1.0, 0.9]}}, "log10_reverse_rate_constant_per_second": {"r²SCAN+rVV10": [2.0, 4.1, 5.5], "rev-vdW-DF2": [3.3, 5.2, 6.4], "optB88-vdW": [4.4, 6.0, 7.1], "spread": [2.4, 1.9, 1.6]}, "log10_chance_that_a_colliding_molecule_reacts_before_it_leaves": {"r²SCAN+rVV10": [-10.2, -9.4, -8.8], "rev-vdW-DF2": [-12.7, -11.4, -10.4], "optB88-vdW": [-10.1, -9.3, -8.6], "spread": [2.6, 2.1, 1.8]}, "log10_rate_per_site_per_second_if_it_were_the_only_reaction": {"r²SCAN+rVV10": [-6.1, -5.3, -4.7], "rev-vdW-DF2": [-8.5, -7.2, -6.3], "optB88-vdW": [-5.9, -5.1, -4.6], "spread": [2.6, 2.1, 1.7]}}, {"equation": "[C₆H₄FN]H* + Ru(EtCp)₂ → [C₆H₄FN]Ru(EtCp)* + EtCpH, where the inhibitor's group is in square brackets", "vibrations": "estimated", "over_its_transition_state_from_the_bound_molecule": {"log10_prefactor_per_second_at_250_C": 12.3, "log10_rate_constant_per_second": {"r²SCAN+rVV10": [-20.3, -14.1, -9.8], "rev-vdW-DF2": [-18.4, -12.6, -8.6], "optB88-vdW": [-16.2, -10.7, -7.0], "spread": [4.1, 3.4, 2.8]}}, "log10_rate_per_site_per_second_if_it_were_the_only_reaction": {"r²SCAN+rVV10": [-25.1, -20.7, -17.7], "rev-vdW-DF2": [-24.9, -20.5, -17.6], "optB88-vdW": [-19.5, -16.2, -13.9], "spread": [5.6, 4.5, 3.8]}}]}}, "on_the_layer_with_one_molecule_missing": {"the_layer_alone": {"room_above_the_roomiest_site_Å": 2.9, "work_function_eV": 4.13, "dipole_e_Å": 0.87}, "binding": {"value": {"quantity": "adsorption energy of the whole precursor, which is negative where it binds", "eV": {"r²SCAN+rVV10": -1.09, "optB88-vdW": -1.18, "rev-vdW-DF2": -0.87}, "agreement": "The slab's 3 methods with dispersion agree on the sign, and span 0.31 eV, or 28% of r²SCAN+rVV10's value."}, "held_by": "no bond or hydrogen bond, going by distances", "shortest_distances_Å": {"its H to the face's Ru": 2.86}, "height_of_its_Ru_above_the_undisturbed_layer's_highest_heavy_atom_Å": 2.9, "bader_charge_of_the_bound_molecule_e": 0.0}, "reactions": [{"sort": "scission of one of its C–H bonds", "equation": "Ru(EtCp)₂ → C₁₄H₁₇Ru* + H*, by C–H scission", "outcome": "DFT converged a saddle, which in the learned potential leads from the whole precursor to the products. On the way in between the inhibitors, the potential found no hump that lay above both its own top of the reaction and a level 1.1 eV under the gas.", "values": [{"quantity": "energy of the saddle, from the layer and the gas apart", "eV": {"r²SCAN+rVV10": -0.45, "optB88-vdW": -0.29, "rev-vdW-DF2": -0.12}, "agreement": "The slab's 3 methods with dispersion agree on the sign, and span 0.33 eV, or 73% of r²SCAN+rVV10's value."}, {"quantity": "barrier, from the bound precursor to the saddle", "eV": {"r²SCAN+rVV10": 0.65, "optB88-vdW": 0.88, "rev-vdW-DF2": 0.75}, "agreement": "The slab's 3 methods with dispersion span 0.23 eV, or 35% of r²SCAN+rVV10's value."}, {"quantity": "that top less the same reaction's on the clean face, each from its own reactants apart, in its own cell and at its own best site, which needn't be the same one", "eV": {"r²SCAN+rVV10": 2.5, "optB88-vdW": 2.11, "rev-vdW-DF2": 2.39}, "agreement": "The slab's 3 methods with dispersion agree on the sign, and span 0.39 eV, or 16% of r²SCAN+rVV10's value."}, {"quantity": "reaction energy with all the products on the surface, from the layer and the gas apart", "eV": {"r²SCAN+rVV10": -1.17, "optB88-vdW": -0.94, "rev-vdW-DF2": -0.77}, "agreement": "The slab's 3 methods with dispersion agree on the sign, and span 0.40 eV, or 34% of r²SCAN+rVV10's value."}], "states": [{"state": "the reaction's top", "energy_eV": -0.45, "lengths_Å": {"C146–H155": 1.53, "H155–Ru76": 1.69, "C146–Ru80": 3.25}, "height_of_its_Ru_above_the_undisturbed_layer's_highest_heavy_atom_Å": 1.3, "bonded_neighbours_Å": {"Ru76": "H155 1.69, C146 2.13, 9 Ru at 2.64 to 2.75", "Ru80": "9 Ru at 2.55 to 2.74", "C146": "C147 1.44, C145 1.46, Ru76 2.13, Ru140 2.31", "H155": "Ru76 1.69"}, "bader_charges_e": {"Ru76": 0.09, "Ru80": 0.02, "C146": -0.28, "H155": -0.02}, "work_function_eV": 3.63, "dipole_e_Å": 1.3}, {"state": "the products on the surface", "energy_eV": -1.17, "lengths_Å": {"C146–H155": 3.37, "H155–Ru76": 3.31, "C146–Ru80": 3.12}, "height_of_its_Ru_above_the_undisturbed_layer's_highest_heavy_atom_Å": 1.2, "bonded_neighbours_Å": {"Ru76": "C146 2.09, 9 Ru at 2.60 to 2.71", "Ru80": "9 Ru at 2.54 to 2.75", "C146": "C147 1.45, C145 1.47, Ru76 2.09, Ru140 2.31", "H155": "Ru98 1.86, Ru77 1.88, Ru97 1.96"}, "bader_charges_e": {"Ru76": 0.15, "Ru80": 0.05, "C146": -0.32, "H155": -0.27}, "work_function_eV": 3.67, "dipole_e_Å": 1.25}], "positions_Å": {"the reaction's top": "Ru76 12.14 0.71 12.44; Ru80 14.80 0.79 12.29; Ru140 11.50 -0.16 16.51; C141 13.65 -0.34 16.42; C142 13.08 -1.60 16.07; C143 13.31 -2.93 16.73; C144 14.23 -2.86 17.93; C145 12.32 -1.38 14.87; C146 12.47 -0.01 14.42; C147 13.23 0.64 15.46; H148 14.30 -0.15 17.26; H149 12.34 -3.36 17.02; H150 13.73 -3.61 15.98; H151 15.23 -2.54 17.64; H152 14.32 -3.84 18.41; H153 13.87 -2.15 18.68; H154 11.66 -2.13 14.44; H155 11.15 0.42 13.79; H156 13.50 1.68 15.47; C157 9.49 -0.72 17.25; C158 10.45 -0.92 18.28; C159 10.69 -2.20 19.04; C160 9.95 -3.40 18.46; C161 11.05 0.35 18.56; C162 10.45 1.33 17.71; C163 9.48 0.66 16.90; H164 8.87 -1.48 16.80; H165 11.76 -2.40 19.09; H166 10.36 -2.04 20.07; H167 8.87 -3.27 18.52; H168 10.21 -4.31 19.01; H169 10.20 -3.56 17.41; H170 11.82 0.53 19.29; H171 10.68 2.38 17.68; H172 8.80 1.13 16.20"}}, {"sort": "an attack at the inhibitor's own N–H", "equation": "[C₆H₄FN]H* + Ru(EtCp)₂ → [C₆H₄FN]Ru(EtCp)* + EtCpH"}], "not_searched": ["The clean face's reaction Ru(EtCp)₂ → Ru(EtCp)* + EtCp* wasn't searched here."], "rates": {"celsius": [150, 250, 350], "gas_pressure_Pa": 10, "log10_collisions_with_a_site_per_second": [4.2, 4.1, 4.1], "the_whole_molecule": {"vibrations": "estimated", "entropy_of_adsorption_J_per_mol_K_at_250_C_and_1_bar": -198, "desorption": {"log10_prefactor_per_second_at_250_C": 18.2, "arrhenius_activation_energy_eV_at_250_C": {"r²SCAN+rVV10": 0.98, "rev-vdW-DF2": 0.76, "optB88-vdW": 1.06}, "log10_rate_constant_per_second": {"r²SCAN+rVV10": [6.6, 8.8, 10.3], "rev-vdW-DF2": [9.2, 11.0, 12.1], "optB88-vdW": [5.6, 8.0, 9.6], "spread": [3.6, 3.0, 2.5]}}, "log10_share_of_sites_taken_if_it_did_not_react": {"r²SCAN+rVV10": [-2.4, -4.7, -6.2], "rev-vdW-DF2": [-5.0, -6.8, -8.0], "optB88-vdW": [-1.4, -3.9, -5.5], "spread": [3.6, 2.9, 2.5]}}, "reactions": [{"equation": "Ru(EtCp)₂ → C₁₄H₁₇Ru* + H*, by C–H scission", "note": "By r²SCAN+rVV10 at 150 °C its H could return within a second, so its rate holds only if that H is carried off.", "vibrations": "estimated", "over_its_transition_state_from_the_bound_molecule": {"log10_prefactor_per_second_at_250_C": 12.6, "arrhenius_activation_energy_eV_at_250_C": {"r²SCAN+rVV10": 0.44, "rev-vdW-DF2": 0.54, "optB88-vdW": 0.68}, "log10_rate_constant_per_second": {"r²SCAN+rVV10": [7.3, 8.3, 9.0], "rev-vdW-DF2": [6.1, 7.4, 8.2], "optB88-vdW": [4.5, 6.0, 7.1], "spread": [2.8, 2.3, 1.9]}}, "log10_reverse_rate_constant_per_second": {"r²SCAN+rVV10": [4.7, 6.3, 7.3], "rev-vdW-DF2": [5.5, 6.9, 7.9], "optB88-vdW": [5.6, 7.0, 7.9], "spread": [0.9, 0.7, 0.6]}, "log10_chance_that_a_colliding_molecule_reacts_before_it_leaves": {"r²SCAN+rVV10": [-0.1, -0.6, -1.3], "rev-vdW-DF2": [-3.1, -3.6, -3.9], "optB88-vdW": [-1.1, -2.0, -2.5], "spread": [3.0, 3.0, 2.6]}, "log10_rate_per_site_per_second_if_it_were_the_only_reaction": {"r²SCAN+rVV10": [4.1, 3.5, 2.8], "rev-vdW-DF2": [1.1, 0.5, 0.2], "optB88-vdW": [3.1, 2.2, 1.5], "spread": [3.0, 3.0, 2.6]}}, {"equation": "[C₆H₄FN]H* + Ru(EtCp)₂ → [C₆H₄FN]Ru(EtCp)* + EtCpH, where the inhibitor's group is in square brackets", "vibrations": "estimated", "over_its_transition_state_from_the_bound_molecule": {"log10_prefactor_per_second_at_250_C": 13.0, "log10_rate_constant_per_second": {"r²SCAN+rVV10": [-20.6, -14.2, -9.8], "rev-vdW-DF2": [-17.7, -11.8, -7.8], "optB88-vdW": [-17.0, -11.3, -7.4], "spread": [3.6, 2.9, 2.4]}}, "log10_rate_per_site_per_second_if_it_were_the_only_reaction": {"r²SCAN+rVV10": [-23.0, -18.9, -16.0], "rev-vdW-DF2": [-22.7, -18.6, -15.8], "optB88-vdW": [-18.4, -15.2, -12.9], "spread": [4.6, 3.7, 3.1]}}]}}, "run_times": ["annealing of the layer with the learned potential PET-MAD and D3(BJ), 2 runs (139 to 152 atoms): 438 to 498 s each on 16 vCPUs (AMD EPYC).", "search for the precursor's poses on the layer with the learned potential PET-MAD and D3(BJ), 2 runs (172 to 185 atoms): 955 to 1,005 s each on 16 vCPUs (AMD EPYC).", "search for the precursor's reaction in the layer with the learned potential PET-MAD and D3(BJ), 4 runs (172 to 185 atoms): 2,751 to 4,343 s each on 16 vCPUs (AMD EPYC).", "r²SCAN+rVV10 relaxation of a molecule in the DFT code, with the learned potential PET-MAD choosing the steps (33 atoms): 97 s on 16 vCPUs (AMD EPYC).", "r²SCAN+rVV10 single point of a molecule in the DFT code, with a search for lower electronic states (33 atoms): 42 s on 16 vCPUs (AMD EPYC).", "r²SCAN+rVV10 relaxation, with the learned potential PET-MAD choosing the steps, 16 runs (139 to 185 atoms): 152 to 1,951 s each on 16 vCPUs (AMD EPYC, Intel Xeon).", "anneals by molecular dynamics, and relaxations with a learned potential, and not DFT, 8 runs (172 to 185 atoms): 137 to 190 s each on one shared H100.", "r²SCAN+rVV10 single point, with a search for lower electronic states, 13 runs (139 to 185 atoms): 1,997 to 7,386 s each on 16 vCPUs (AMD EPYC, Intel Xeon).", "a run of the DFT code that needed more memory, 3 runs (152 to 185 atoms): 1,059 to 3,608 s each on 16 vCPUs (Intel Xeon).", "r²SCAN+rVV10 single point, with a search for lower electronic states (152 atoms): 1,955 s on 32 vCPUs (Intel Xeon).", "r²SCAN+rVV10 search for a saddle in the DFT code, with the learned potential PET-MAD choosing the steps, 7 runs (172 to 185 atoms): 614 to 2,038 s each on 16 vCPUs (AMD EPYC, Intel Xeon).", "r²SCAN+rVV10 relaxation of a molecule in the DFT code, with the learned potential PET-MAD choosing the steps (17 atoms): 28 s on 8 vCPUs (AMD EPYC).", "r²SCAN+rVV10 single point of a molecule in the DFT code, with a search for lower electronic states (17 atoms): 52 s on 8 vCPUs (AMD EPYC).", "rev-vdW-DF2 single point, with a search for lower electronic states, 12 runs (139 to 185 atoms): 882 to 3,468 s each on 16 vCPUs (AMD EPYC, Intel Xeon).", "optB88-vdW single point, with a search for lower electronic states, 12 runs (139 to 185 atoms): 1,019 to 3,408 s each on 16 vCPUs (AMD EPYC, Intel Xeon).", "rev-vdW-DF2 single point of a molecule in the DFT code, with a search for lower electronic states (33 atoms): 40 s on 16 vCPUs (AMD EPYC).", "optB88-vdW single point of a molecule in the DFT code, with a search for lower electronic states (33 atoms): 45 s on 16 vCPUs (AMD EPYC).", "rev-vdW-DF2 single point, with a search for lower electronic states, 2 runs (155 to 185 atoms): 509 to 723 s each on 32 vCPUs (AMD EPYC, Intel Xeon).", "optB88-vdW single point, with a search for lower electronic states, 2 runs (155 to 185 atoms): 1,098 to 1,249 s each on 32 vCPUs (Intel Xeon).", "rev-vdW-DF2 single point of a molecule in the DFT code, with a search for lower electronic states (17 atoms): 42 s on 8 vCPUs (Intel Xeon).", "optB88-vdW single point of a molecule in the DFT code, with a search for lower electronic states (17 atoms): 43 s on 8 vCPUs (Intel Xeon)."]}